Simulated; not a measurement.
{"formula": "Mg3Ni2Sn2", "space_group": "R-3m", "property": "electric field gradients and quadrupole couplings", "method": {"name": "r²SCAN", "program": "our DFT code", "known_error": "In our tests on 74 crystals, 83 quadrupole couplings of various elements lay typically 10% from the measured ones, and within 25% four times in five, though small ones can be far off."}, "notes": ["The gradients are for atoms at rest. Vzz is the tensor's principal value of largest size. A coupling is the size of eQVzz/h, for the isotope's tabulated quadrupole moment Q (Stone, IAEA, INDC(NDS)-0833, 2021). A site's number counts its element's sites in the structure's order.", "Spin–orbit coupling is left out, which can move the gradients at and beside Sn. In our tests it moved some heavy elements' by next to nothing, and Bi's in Bi₂Se₃ by over half.", "The gradient at Ni is less sure than the known error says. In our repeats of gradients over 0.3 × 10²¹ V/m² that passed our other checks, our DFT code's and VASP's sizes differed by over a quarter at 17 of 48 sites of Ni and 12 of 44 of Ir, against 4% of all others."], "caution": "Some of these results are doubtful; see the notes after them.", "values": {"sites": {"Mg1": {"Vzz_1e21_V_per_m2": 0.13, "asymmetry": 0.0, "Vzz_axis": "along c (towards a neighbouring Mg)", "isotope": "25Mg", "quadrupole_coupling_size_MHz": 0.636, "highest_NQR_line_MHz": 0.191}, "Mg2": {"Vzz_1e21_V_per_m2": -0.47, "asymmetry": 0.0, "Vzz_axis": "along c (along its bonds to Mg and Ni)", "isotope": "25Mg", "quadrupole_coupling_size_MHz": 2.28, "highest_NQR_line_MHz": 0.683}, "Ni": {"Vzz_1e21_V_per_m2": 3.03, "asymmetry": 0.0, "isotope": "61Ni", "quadrupole_coupling_size_MHz": 11.8, "highest_NQR_line_MHz": 5.92}, "Sn": {"Vzz_1e21_V_per_m2": 24.2, "asymmetry": 0.0}}}, "structure": {"cell": {"a": 4.462, "c": 21.577}, "sites": [["Mg", "3a", 0, 0, 0], ["Mg", "6c", 0, 0, 0.1351], ["Ni", "6c", 0, 0, 0.2609], ["Sn", "6c", 0, 0, 0.4001]], "relaxed_in": "r²SCAN", "starting_structure": "a calculated one from the Alexandria database"}, "ground_state": {"method": "r²SCAN", "program": "our DFT code", "energy_above_hull_meV_per_atom": 70, "magnetic_order": "none"}, "notes_on_the_results": {"notes": ["At Mg1, a coarser mesh of k-points changes the gradient by 11%.", "At Ni and Sn, a coarser mesh of k-points may change the gradient by up to a quarter, or by 0.04 × 10²¹ V/m² where it is small."]}, "run_times": {"this_property": ["Our DFT code, r²SCAN single point with electric field gradients (7 atoms, 4,000 k-points): 12 s on 16 vCPUs (AMD EPYC).", "Our DFT code, r²SCAN single point with electric field gradients (7 atoms, 1,568 k-points): 20 s on 4 vCPUs (AMD EPYC).", "Together these used 4.5 vCPU-minutes."]}}